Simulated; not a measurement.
{"material": "amorphous Ti₀.₉Be₀.₁O₁.₉ on GaN", "family": "amorphous insulators on GaN and silicon carbide", "design": {"channel": "GaN", "host": "Ti", "guest": "Be", "share": 0.1, "nitrogen": 0}, "what": "band alignment of amorphous Ti₀.₉Be₀.₁O₁.₉ on GaN(0001)", "method": "The line-up is the mean of 10 stacks in r²SCAN, and the insulator's edges are the median of 6 vibrating cells in dielectric-dependent PBE0. All were quenched with the learned potential PET-MAD. The channel's edges are HSE06's, with spin–orbit coupling. The code is our DFT code, but for the channel's lattice and spin–orbit shift and the permittivity, which are VASP's. The interfaces are abrupt, with no interlayer. A stack has a gap if r²SCAN gives it over 0.3 eV at its one k-point. The others are averaged in, and the barriers are unsound if they are the majority. VASP is version 6.6.1, in our patched build r9 for the channel, and our patched build r10 for the permittivity. Stacks and cells of the glass are tested by their structures, with limits of our own, and those that fail are left out of the means. A stack fails if no chain of bonds leads through its insulator, if it holds a molecule of N₂, or if it partly crystallised. A cell of the glass fails for either of the last two reasons, and also counts as partly crystallised if neighbouring cations' bond-order vectors q₆ overlap by over 0.5 on average. One with a bond between two anions is also run in r²SCAN on 2×2×2 k-points, and fails unless it has a gap of at least 0.5 eV there. Any that fail several tests are counted under only one. The method's own check against measurements was made without these tests. In 5 of the 6 cells of the glass that count, the conduction edge passes over a different number of empty levels in the snapshot than at rest, so its shift with the vibrations is partly a change of level. PET-MAD gives forces in two ways, as the gradient of its energy and by a quicker direct prediction, which needn't agree with it. The glass alone was quenched with the gradient. The stacks, and the glasses in the method's own check against measurements, were quenched with the direct forces. On average, the middles of the stacks' films are 93% as dense as the glass. The optical permittivity is from r²SCAN in VASP.", "check_against_measurements": {"summary": "Barriers for holes were compared with 18 photoemission values from three groups, mostly of simple oxides on GaN. A change of insulator within one group's values was 0.63 eV off, against 1.03 eV for predicting no change, but among the metal oxides alone it was hardly better than predicting no change. Barriers for electrons failed the same check (1.6 eV off, no better than no change), and oxynitrides, the interface's own dipole and the other properties are unchecked.", "properties": {"barrier for holes": {"bar": "missed, with an error in a change of 0.63 eV, where 0.5 was allowed and predicting no change gives 1.03", "least_change_taken_as_resolved": "0.65 eV"}}, "failed": {"barrier for electrons": "an error in a change of 1.63 eV, against a bar of 0.50 and 1.60 for predicting no change"}}, "known_limit": "Against 12 measured cases on GaN and SiC, ten of this method's conduction edges were within about 0.8 eV, as often high as low. MgO's was about 3 eV too low, and that of an oxide of Al and Ti 1.5 eV too high. So a change in the barrier for electrons between insulators was no better than predicting none.", "caveats": ["By our own rule, a cell is partly crystallised if its cations' strongest Bragg peak is over half a perfect crystal's. Glassy ones have 0.15 to 0.4 of it, and some lie between.", "The hybrid's gaps of these glasses can miss those of real films by about 2 eV either way. Silica's is 9.9 eV against a measured 8.9 (Afanas'ev and Stesmans, 2000), and MgO's barriers on GaN are 2.3 eV for holes and 0.1 for electrons, against a measured 1.2 and 2.8 (Supardan and colleagues, 2019)."], "against_photoemission": "This very pair wasn't compared. In the check's TiO₂ on GaN, the insulator's conduction edge over the channel's valence edge is 0.53 eV above one group's measured value, and the barrier for holes is 0.34 eV above one group's measured value. This design may miss by another amount.", "percent_of_stacks_with_a_gap": 100.0, "channel_gap_ev": 3.154, "values": {"electron_barrier_ev": 0.712, "hole_barrier_ev": 1.141, "insulator_gap_ev": 5.007, "density_g_cm3": 3.192, "optical_permittivity": 4.401}, "standard_errors_of_sampling": {"electron_barrier_ev": 0.093, "hole_barrier_ev": 0.111, "insulator_gap_ev": 0.145, "density_g_cm3": 0.051, "optical_permittivity": 0.079}, "tests_of_the_structures": {"stacks": {"calculated": 10, "passed": 10}, "cells_of_the_glass": {"calculated": 6, "passed": 6}}, "definitions": "The barrier for holes is the channel's valence edge less the insulator's, and that for electrons is the insulator's conduction edge less the channel's. By our own rule, the glass's valence edge passes over one filled level for every 20 anions, which in oxides usually puts it 0.2 to 0.7 eV under the highest, and with nitrogen can put it further. Its conduction edge passes over up to as many empty levels that are spread over fewer than ten atoms.", "run_times": ["r²SCAN and HSE06 on the channel's crystal in our DFT code (4 atoms): 11 s on 16 vCPUs (Intel Xeon).", "melt and quench of the insulator on the channel with PET-MAD, 10 runs (290 atoms): 1,353 to 1,752 s each on 16 vCPUs (AMD EPYC).", "r²SCAN relaxation of the stack in our DFT code, 10 runs (380 atoms): 423 to 1,025 s each on 16 vCPUs (Intel Xeon).", "melt, quench and vibrations of the glass with PET-MAD, on its energy's gradient, 6 runs (107 atoms): 2,519 to 2,680 s each on 4 vCPUs (Intel Xeon).", "r²SCAN relaxation of the glass in our DFT code, 6 runs (107 atoms): 161 to 912 s each on 16 vCPUs (AMD EPYC, Intel Xeon).", "levels of the glass in our DFT code, once with HSE06 and twice with dielectric-dependent PBE0, 6 runs (107 atoms): 294 to 857 s each on 16 vCPUs (AMD EPYC, Intel Xeon)."]}